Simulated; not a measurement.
{"material": "amorphous Y₀.₉Hf₀.₁O₁.₅₅ on InAs", "family": "amorphous insulators on silicon, germanium and other cubic channels", "design": {"channel": "InAs", "host": "Y", "guest": "Hf", "share": 0.1, "nitrogen": 0}, "what": "one periodic stack of amorphous Y₀.₉Hf₀.₁O₁.₅₅ and InAs(001), with two interfaces", "formula": "Hf6In48Y52As40O102", "method": "A stack is periodic, with two abrupt interfaces on InAs(001), and has no native oxide, interlayer, hydrogen or fixed charge. Both of the channel's faces end in In. The insulator has just enough extra anions to take the electrons of the faces' cut bonds. The insulator was melted and quenched between the faces by the learned potential PET-MAD, with every mass set to 25 u, under restraints that keep the channel whole, its back bonds free of anions, the anions apart and the film unpolarised. Then r²SCAN relaxed it for up to about eight steps at one k-point, with the channel's inner planes held, and lined up the two sides by the potentials at their atoms. The insulator's edges are medians over 6 cells of the glass alone, which PET-MAD quenched and r²SCAN relaxed. They are from PBE0 with 1/ε∞ of exact exchange, in one snapshot of PET-MAD's zero-point and 300 K vibrations. The channel's edges are HSE06's at r²SCAN's lattice, with the valence edge raised as spin–orbit coupling raises r²SCAN's. The code is our DFT code, but for the channel's lattice and spin–orbit shift and the glass's ε∞, which are VASP's.", "check_against_measurements": {"summary": "This method failed its check, against internal photoemission from one group on 12 channels and photoemission from seven groups on silicon. Between channels, a change in the insulator's conduction edge over the channel's valence edge was 0.68 eV off (root mean square), where 0.5 was allowed and predicting no change gives 0.70. A change of insulator was 0.69 eV off for electrons, against 0.64, and 0.87 for holes, against 0.92. Without silica, both were about twice as far off as predicting no change. Against internal photoemission, the conduction edges of insulators other than silica lay 0.5 eV too low on silicon, on average, and 0.5 eV too high on germanium. Barriers for holes were 0.7 eV too high on average, and Al₂O₃'s and HfO₂'s on silicon 0.9 to 2.3 eV too high. Nine of the alloy channels weren't compared, SiGe among them. The channel's gap, which the barrier for electrons subtracts, is unchecked, as are the density, the permittivity and the bonds.", "properties": {}}, "caveats": ["The potential feels no long-range field, and it sets where the ions near the interface end up, and so the interface's dipole. Melting eight pairs again in r²SCAN moved their mean barriers by up to 0.7 eV, and the standard errors leave that out.", "A stack has a gap if r²SCAN gives it over 0.3 eV at its one k-point. The others are averaged in, and the mean is unsound if they are the majority.", "By our own rule, a cell is partly crystallised if its cations' strongest Bragg peak is over half a perfect crystal's. Glassy ones have 0.15 to 0.4 of it, and some lie between.", "The hybrid's gaps of these glasses can miss those of real films by about 2 eV either way. Silica's is 9.9 eV against a measured 8.9 (Afanas'ev and Stesmans, 2000)."], "this_stack": {"electron_barrier_ev": 2.822, "hole_barrier_ev": 2.688, "r2scan_gap_at_one_k_point_ev": 1.26}, "mean_of_all_stacks": {"electron_barrier_ev": 3.227, "hole_barrier_ev": 2.283, "percent_with_a_gap": 100.0}, "partly_crystallised": false, "strongest_bragg_peak_of_the_cations": 0.303, "mean_atom_of_the_channel_faces": {"bonds_to_insulator_anions": 2.25, "bonds_to_insulator_cations": 0.0, "bonds_along_the_face": 0.0, "share_with_under_four_bonds": 0.0}, "largest_force_left_ev_angstrom": 0.366, "quench_ps": 13.8, "structure_from_learned_potential": {"lattice_angstrom": [[12.219, 0.0, 0.0], [0.0, 12.219, 0.0], [0.0, 0.0, 33.295]], "sites_fractional": [["In", 0.0066, 0.9919, 0.4495], ["In", 0.2147, 0.2341, 0.4593], ["In", 0.9966, 0.5609, 0.4653], ["In", 0.2334, 0.7338, 0.4739], ["In", 0.5106, 0.0235, 0.4435], ["In", 0.7423, 0.2242, 0.4583], ["In", 0.5326, 0.5416, 0.4628], ["In", 0.7612, 0.7907, 0.468], ["As", 0.106, 0.3866, 0.4185], ["As", 0.3635, 0.144, 0.4105], ["As", 0.1442, 0.8634, 0.4135], ["As", 0.3747, 0.632, 0.4183], ["As", 0.6333, 0.3828, 0.4191], ["As", 0.8762, 0.1224, 0.4093], ["As", 0.6321, 0.8763, 0.4112], ["As", 0.8613, 0.6464, 0.4147], ["In", 0.0036, 0.2564, 0.3671], ["In", 0.2512, 0.9996, 0.3662], ["In", 0.0035, 0.7528, 0.3675], ["In", 0.2494, 0.4996, 0.3708], ["In", 0.507, 0.2639, 0.3678], ["In", 0.7523, 0.0003, 0.3643], ["In", 0.4965, 0.7469, 0.3678], ["In", 0.7541, 0.5016, 0.3683], ["As", 0.125, 0.125, 0.3211], ["As", 0.375, 0.375, 0.3211], ["As", 0.125, 0.625, 0.3211], ["As", 0.375, 0.875, 0.3211], ["As", 0.625, 0.125, 0.3211], ["As", 0.875, 0.375, 0.3211], ["As", 0.625, 0.625, 0.3211], ["As", 0.875, 0.875, 0.3211], ["In", 0.0, 0.0, 0.2752], ["In", 0.25, 0.25, 0.2752], ["In", 0.0, 0.5, 0.2752], ["In", 0.25, 0.75, 0.2752], ["In", 0.5, 0.0, 0.2752], ["In", 0.75, 0.25, 0.2752], ["In", 0.5, 0.5, 0.2752], ["In", 0.75, 0.75, 0.2752], ["As", 0.125, 0.375, 0.2294], ["As", 0.375, 0.125, 0.2294], ["As", 0.125, 0.875, 0.2294], ["As", 0.375, 0.625, 0.2294], ["As", 0.625, 0.375, 0.2294], ["As", 0.875, 0.125, 0.2294], ["As", 0.625, 0.875, 0.2294], ["As", 0.875, 0.625, 0.2294], ["In", 0.0, 0.25, 0.1835], ["In", 0.25, 0.0, 0.1835], ["In", 0.0, 0.75, 0.1835], ["In", 0.25, 0.5, 0.1835], ["In", 0.5, 0.25, 0.1835], ["In", 0.75, 0.0, 0.1835], ["In", 0.5, 0.75, 0.1835], ["In", 0.75, 0.5, 0.1835], ["As", 0.125, 0.125, 0.1376], ["As", 0.375, 0.375, 0.1376], ["As", 0.125, 0.625, 0.1376], ["As", 0.375, 0.875, 0.1376], ["As", 0.625, 0.125, 0.1376], ["As", 0.875, 0.375, 0.1376], ["As", 0.625, 0.625, 0.1376], ["As", 0.875, 0.875, 0.1376], ["In", 0.9957, 0.0056, 0.0896], ["In", 0.248, 0.2475, 0.0922], ["In", 0.0077, 0.4938, 0.0922], ["In", 0.2495, 0.752, 0.0897], ["In", 0.5023, 0.996, 0.0909], ["In", 0.7532, 0.2474, 0.0918], ["In", 0.4998, 0.5044, 0.0908], ["In", 0.7467, 0.7549, 0.0917], ["As", 0.12, 0.3629, 0.0434], ["As", 0.3728, 0.1225, 0.0467], ["As", 0.129, 0.8875, 0.0443], ["As", 0.38, 0.6287, 0.0409], ["As", 0.6388, 0.3842, 0.0465], ["As", 0.8671, 0.1302, 0.0393], ["As", 0.6209, 0.869, 0.0413], ["As", 0.8907, 0.6368, 0.0505], ["In", 0.9649, 0.2801, 0.9902], ["In", 0.2483, 0.0118, 0.9925], ["In", 0.0031, 0.7596, 1.0], ["In", 0.2791, 0.4673, 0.0041], ["In", 0.509, 0.2494, 0.0077], ["In", 0.7307, 0.0067, 0.9932], ["In", 0.4827, 0.768, 0.9865], ["In", 0.7804, 0.5074, 0.0059], ["Y", 0.8775, 0.8141, 0.7694], ["Y", 0.098, 0.6155, 0.7288], ["Y", 0.6684, 0.667, 0.7151], ["O", 0.5002, 0.3477, 0.7368], ["Hf", 0.7831, 0.4884, 0.9098], ["O", 0.1915, 0.5558, 0.5728], ["O", 0.0367, 0.8135, 0.8037], ["O", 0.5847, 0.7274, 0.5773], ["O", 0.6585, 0.5451, 0.8763], ["Y", 0.2108, 0.7825, 0.8217], ["O", 0.8063, 0.3459, 0.6243], ["O", 0.8545, 0.7055, 0.8214], ["Y", 0.427, 0.6969, 0.7778], ["O", 0.4883, 0.6403, 0.7079], ["Hf", 0.9738, 0.7288, 0.8623], ["O", 0.8597, 0.9669, 0.8043], ["O", 0.763, 0.8075, 0.534], ["O", 0.8593, 0.0739, 0.6613], ["Y", 0.8557, 0.4689, 0.7469], ["Y", 0.0516, 0.5074, 0.9212], ["O", 0.2169, 0.2761, 0.7333], ["Y", 0.2557, 0.2104, 0.6716], ["Y", 0.5181, 0.1671, 0.7187], ["O", 0.361, 0.6836, 0.8426], ["O", 0.1952, 0.44, 0.9524], ["Y", 0.7216, 0.1754, 0.6313], ["O", 0.3519, 0.8783, 0.9752], ["O", 0.615, 0.6775, 0.4906], ["Y", 0.5473, 0.4119, 0.6738], ["Hf", 0.5301, 0.0968, 0.5349], ["O", 0.903, 0.1731, 0.588], ["O", 0.938, 0.1209, 0.7505], ["Hf", 0.0015, 0.0378, 0.7006], ["O", 0.1416, 0.1395, 0.5713], ["O", 0.6773, 0.7742, 0.6585], ["O", 0.8833, 0.6372, 0.9062], ["Y", 0.5094, 0.6796, 0.6341], ["O", 0.4567, 0.6617, 0.9344], ["Y", 0.3109, 0.7327, 0.6917], ["Y", 0.481, 0.1668, 0.8371], ["O", 0.2002, 0.3092, 0.5174], ["Y", 0.9961, 0.3076, 0.6348], ["Y", 0.7372, 0.9428, 0.6901], ["O", 0.703, 0.4977, 0.6945], ["O", 0.6417, 0.0465, 0.8179], ["Y", 0.0432, 0.0107, 0.8036], ["O", 0.9113, 0.8906, 0.7079], ["Y", 0.2326, 0.0334, 0.8814], ["O", 0.224, 0.9648, 0.8159], ["O", 0.0523, 0.0656, 0.8691], ["Y", 0.6896, 0.8682, 0.597], ["O", 0.1788, 0.3103, 0.6221], ["O", 0.3736, 0.0812, 0.6954], ["Y", 0.4068, 0.4864, 0.8406], ["Y", 0.0102, 0.5538, 0.5744], ["O", 0.1287, 0.354, 0.8851], ["Y", 0.3206, 0.413, 0.7364], ["O", 0.0339, 0.2682, 0.8094], ["Y", 0.2467, 0.4808, 0.6334], ["O", 0.5478, 0.7898, 0.8135], ["Y", 0.1977, 0.9922, 0.5371], ["Y", 0.1099, 0.4341, 0.8245], ["O", 0.1239, 0.0072, 0.7402], ["O", 0.3022, 0.9101, 0.5815], ["O", 0.2327, 0.5371, 0.6998], ["O", 0.6108, 0.1282, 0.4824], ["Y", 0.5292, 0.49, 0.9379], ["O", 0.4636, 0.961, 0.4984], ["O", 0.9002, 0.4345, 0.9664], ["O", 0.4484, 0.0897, 0.7768], ["O", 0.3451, 0.1487, 0.6171], ["O", 0.9322, 0.3722, 0.6977], ["O", 0.7069, 0.5899, 0.9569], ["O", 0.913, 0.8721, 0.477], ["Y", 0.4894, 0.7812, 0.8824], ["Y", 0.7328, 0.6255, 0.5472], ["O", 0.8085, 0.1578, 0.8599], ["Y", 0.9768, 0.2408, 0.8724], ["Y", 0.4232, 0.9854, 0.6253], ["O", 0.8404, 0.6067, 0.6], ["O", 0.1144, 0.1035, 0.4836], ["Y", 0.4726, 0.0171, 0.9386], ["O", 0.4177, 0.3733, 0.9777], ["Y", 0.9681, 0.9932, 0.9284], ["O", 0.775, 0.022, 0.9311], ["O", 0.6868, 0.4551, 0.5405], ["O", 0.6625, 0.0623, 0.7333], ["O", 0.3217, 0.1809, 0.8665], ["O", 0.453, 0.4666, 0.51], ["O", 0.575, 0.8628, 0.9437], ["Y", 0.2218, 0.7919, 0.9338], ["O", 0.133, 0.746, 0.684], ["O", 0.7673, 0.3202, 0.7731], ["O", 0.1544, 0.5829, 0.4853], ["O", 0.8853, 0.8597, 0.9722], ["O", 0.4056, 0.862, 0.7491], ["O", 0.5973, 0.2463, 0.667], ["O", 0.9171, 0.622, 0.519], ["Y", 0.9558, 0.8163, 0.539], ["O", 0.9049, 0.4112, 0.8829], ["O", 0.6788, 0.8018, 0.8759], ["O", 0.8691, 0.8918, 0.605], ["O", 0.6776, 0.3691, 0.9294], ["Y", 0.0233, 0.2175, 0.5304], ["O", 0.7251, 0.5735, 0.7712], ["O", 0.0564, 0.9609, 0.6479], ["O", 0.6426, 0.0095, 0.6392], ["O", 0.9601, 0.1836, 0.939], ["O", 0.1487, 0.8231, 0.5197], ["Y", 0.7032, 0.1908, 0.9166], ["O", 0.0676, 0.1819, 0.6796], ["Y", 0.528, 0.3983, 0.5643], ["O", 0.3691, 0.91, 0.8924], ["O", 0.348, 0.3902, 0.5771], ["O", 0.0305, 0.489, 0.6356], ["Y", 0.6138, 0.4116, 0.7812], ["O", 0.3285, 0.6502, 0.6303], ["O", 0.5615, 0.1108, 0.8929], ["Y", 0.5696, 0.9365, 0.7747], ["Y", 0.4978, 0.7982, 0.5248], ["Y", 0.7558, 0.9686, 0.8616], ["Hf", 0.9617, 0.0258, 0.6054], ["O", 0.4246, 0.8339, 0.6561], ["Y", 0.2336, 0.738, 0.5786], ["Y", 0.7664, 0.7682, 0.932], ["O", 0.1433, 0.9533, 0.9435], ["Y", 0.8008, 0.3295, 0.5574], ["Y", 0.8485, 0.5083, 0.6541], ["O", 0.9105, 0.6335, 0.7067], ["O", 0.2748, 0.4513, 0.8007], ["Y", 0.7816, 0.1412, 0.7862], ["O", 0.622, 0.2183, 0.5677], ["O", 0.5239, 0.5599, 0.7997], ["O", 0.4075, 0.4227, 0.8993], ["O", 0.8982, 0.8632, 0.8882], ["O", 0.2443, 0.6982, 0.7612], ["O", 0.5168, 0.3352, 0.8263], ["Y", 0.2765, 0.4832, 0.5227], ["O", 0.3104, 0.1163, 0.945], ["O", 0.6011, 0.1295, 0.9745], ["O", 0.8555, 0.2423, 0.5036], ["O", 0.3819, 0.1575, 0.5362], ["O", 0.7033, 0.8273, 0.7458], ["Y", 0.2862, 0.3047, 0.9183], ["O", 0.0153, 0.9823, 0.5511], ["O", 0.0988, 0.6776, 0.9568], ["O", 0.3474, 0.7033, 0.5239], ["O", 0.5465, 0.9628, 0.5699], ["Y", 0.0389, 0.2791, 0.7419], ["Hf", 0.2747, 0.2405, 0.5752], ["Y", 0.6805, 0.6627, 0.8273], ["O", 0.3619, 0.3675, 0.6718], ["Y", 0.9872, 0.7841, 0.6532], ["O", 0.9768, 0.3749, 0.5609], ["O", 0.1287, 0.8031, 0.8789], ["O", 0.0514, 0.7366, 0.5922], ["Y", 0.3033, 0.005, 0.7532], ["O", 0.0731, 0.5896, 0.8597], ["O", 0.0298, 0.4748, 0.7659], ["O", 0.5417, 0.5025, 0.6176]]}, "structure_after_r2scan": {"lattice_angstrom": [[12.219, 0.0, 0.0], [0.0, 12.219, 0.0], [0.0, 0.0, 33.295]], "sites_fractional": [["In", 0.995, 0.9846, 0.4497], ["In", 0.2073, 0.2306, 0.4591], ["In", 0.9867, 0.557, 0.4659], ["In", 0.2232, 0.7241, 0.4737], ["In", 0.5054, 0.0242, 0.4467], ["In", 0.7456, 0.2189, 0.458], ["In", 0.5324, 0.5361, 0.4634], ["In", 0.7512, 0.7792, 0.4709], ["As", 0.0999, 0.3834, 0.4182], ["As", 0.361, 0.1436, 0.4114], ["As", 0.1402, 0.8617, 0.4144], ["As", 0.373, 0.6282, 0.4187], ["As", 0.633, 0.3775, 0.4194], ["As", 0.8734, 0.1175, 0.4078], ["As", 0.6243, 0.8742, 0.4142], ["As", 0.8583, 0.6469, 0.4138], ["In", 0.0013, 0.2533, 0.367], ["In", 0.2497, 0.9981, 0.3672], ["In", 0.0019, 0.7505, 0.3677], ["In", 0.2475, 0.497, 0.3717], ["In", 0.5059, 0.2617, 0.3684], ["In", 0.7452, 0.9936, 0.3654], ["In", 0.4942, 0.7452, 0.3687], ["In", 0.7528, 0.4998, 0.369], ["As", 0.125, 0.125, 0.3211], ["As", 0.375, 0.375, 0.3211], ["As", 0.125, 0.625, 0.3211], ["As", 0.375, 0.875, 0.3211], ["As", 0.625, 0.125, 0.3211], ["As", 0.875, 0.375, 0.3211], ["As", 0.625, 0.625, 0.3211], ["As", 0.875, 0.875, 0.3211], ["In", 0.0, 0.0, 0.2752], ["In", 0.25, 0.25, 0.2752], ["In", 0.0, 0.5, 0.2752], ["In", 0.25, 0.75, 0.2752], ["In", 0.5, 0.0, 0.2752], ["In", 0.75, 0.25, 0.2752], ["In", 0.5, 0.5, 0.2752], ["In", 0.75, 0.75, 0.2752], ["As", 0.125, 0.375, 0.2294], ["As", 0.375, 0.125, 0.2294], ["As", 0.125, 0.875, 0.2294], ["As", 0.375, 0.625, 0.2294], ["As", 0.625, 0.375, 0.2294], ["As", 0.875, 0.125, 0.2294], ["As", 0.625, 0.875, 0.2294], ["As", 0.875, 0.625, 0.2294], ["In", 0.0, 0.25, 0.1835], ["In", 0.25, 0.0, 0.1835], ["In", 0.0, 0.75, 0.1835], ["In", 0.25, 0.5, 0.1835], ["In", 0.5, 0.25, 0.1835], ["In", 0.75, 0.0, 0.1835], ["In", 0.5, 0.75, 0.1835], ["In", 0.75, 0.5, 0.1835], ["As", 0.125, 0.125, 0.1376], ["As", 0.375, 0.375, 0.1376], ["As", 0.125, 0.625, 0.1376], ["As", 0.375, 0.875, 0.1376], ["As", 0.625, 0.125, 0.1376], ["As", 0.875, 0.375, 0.1376], ["As", 0.625, 0.625, 0.1376], ["As", 0.875, 0.875, 0.1376], ["In", 0.9943, 0.0057, 0.0895], ["In", 0.2499, 0.2453, 0.0917], ["In", 0.0084, 0.4927, 0.092], ["In", 0.2508, 0.7503, 0.0894], ["In", 0.5029, 0.9953, 0.0903], ["In", 0.7534, 0.2461, 0.0916], ["In", 0.4997, 0.5038, 0.0905], ["In", 0.7476, 0.7536, 0.091], ["As", 0.1186, 0.359, 0.0434], ["As", 0.3715, 0.118, 0.0457], ["As", 0.1262, 0.8844, 0.0448], ["As", 0.3797, 0.6267, 0.0402], ["As", 0.6368, 0.3814, 0.0464], ["As", 0.8623, 0.124, 0.0391], ["As", 0.6177, 0.8637, 0.041], ["As", 0.8895, 0.6325, 0.0497], ["In", 0.9612, 0.2751, 0.9917], ["In", 0.2427, 0.0033, 0.9919], ["In", 0.0027, 0.7559, 0.9997], ["In", 0.2774, 0.4638, 0.0042], ["In", 0.5079, 0.2467, 0.0075], ["In", 0.7243, 0.9977, 0.9915], ["In", 0.479, 0.7653, 0.9847], ["In", 0.777, 0.5028, 0.005], ["Y", 0.8822, 0.8171, 0.7705], ["Y", 0.0896, 0.6176, 0.7368], ["Y", 0.6744, 0.6649, 0.7145], ["O", 0.4921, 0.3526, 0.7377], ["Hf", 0.7778, 0.4822, 0.9087], ["O", 0.1771, 0.5524, 0.5728], ["O", 0.0405, 0.7604, 0.7983], ["O", 0.5652, 0.7321, 0.5783], ["O", 0.6563, 0.5379, 0.8745], ["Y", 0.211, 0.792, 0.8173], ["O", 0.8046, 0.3365, 0.6241], ["O", 0.8435, 0.7176, 0.8232], ["Y", 0.4276, 0.6997, 0.776], ["O", 0.4884, 0.639, 0.7071], ["Hf", 0.9765, 0.7182, 0.86], ["O", 0.8761, 0.97, 0.8053], ["O", 0.7556, 0.7985, 0.5378], ["O", 0.8534, 0.0705, 0.6608], ["Y", 0.8424, 0.4595, 0.7467], ["Y", 0.0445, 0.502, 0.9227], ["O", 0.2147, 0.2675, 0.7339], ["Y", 0.2543, 0.2082, 0.6708], ["Y", 0.5197, 0.1732, 0.7216], ["O", 0.3539, 0.6895, 0.8413], ["O", 0.192, 0.4396, 0.9526], ["Y", 0.7151, 0.1758, 0.6345], ["O", 0.3443, 0.8707, 0.9735], ["O", 0.6316, 0.6566, 0.4891], ["Y", 0.537, 0.4165, 0.6745], ["Hf", 0.5409, 0.1038, 0.5372], ["O", 0.9195, 0.169, 0.5884], ["O", 0.9289, 0.125, 0.7478], ["Hf", 0.9977, 0.0355, 0.701], ["O", 0.1593, 0.1301, 0.5644], ["O", 0.6701, 0.7742, 0.6588], ["O", 0.8813, 0.6269, 0.9054], ["Y", 0.4966, 0.6772, 0.6358], ["O", 0.4546, 0.6599, 0.9323], ["Y", 0.2929, 0.7256, 0.6915], ["Y", 0.4664, 0.1731, 0.839], ["O", 0.204, 0.306, 0.5168], ["Y", 0.992, 0.2997, 0.6339], ["Y", 0.7323, 0.9403, 0.6917], ["O", 0.6983, 0.4922, 0.6949], ["O", 0.6468, 0.0364, 0.8198], ["Y", 0.0422, 0.0534, 0.8037], ["O", 0.9064, 0.8901, 0.7084], ["Y", 0.2251, 0.0321, 0.8829], ["O", 0.2122, 0.9772, 0.8157], ["O", 0.045, 0.0628, 0.8724], ["Y", 0.6801, 0.8626, 0.5977], ["O", 0.1749, 0.3007, 0.6203], ["O", 0.3794, 0.0833, 0.696], ["Y", 0.3882, 0.4964, 0.841], ["Y", 0.9973, 0.5471, 0.5742], ["O", 0.1192, 0.3462, 0.8869], ["Y", 0.3107, 0.4114, 0.7373], ["O", 0.0314, 0.2406, 0.81], ["Y", 0.2304, 0.477, 0.6339], ["O", 0.5468, 0.7895, 0.8141], ["Y", 0.1844, 0.9785, 0.5331], ["Y", 0.0975, 0.4216, 0.8263], ["O", 0.1192, 0.0128, 0.7408], ["O", 0.311, 0.8887, 0.5708], ["O", 0.2162, 0.5335, 0.7021], ["O", 0.6173, 0.122, 0.4836], ["Y", 0.5235, 0.4855, 0.9361], ["O", 0.4433, 0.9816, 0.5025], ["O", 0.8971, 0.4275, 0.9663], ["O", 0.4483, 0.0966, 0.7785], ["O", 0.3433, 0.1416, 0.6164], ["O", 0.9234, 0.3654, 0.6975], ["O", 0.7041, 0.5845, 0.9562], ["O", 0.8991, 0.8702, 0.4791], ["Y", 0.4873, 0.7841, 0.8817], ["Y", 0.7115, 0.6176, 0.5498], ["O", 0.8047, 0.1539, 0.8608], ["Y", 0.9692, 0.2336, 0.8772], ["Y", 0.4369, 0.9937, 0.6343], ["O", 0.8296, 0.5973, 0.6005], ["O", 0.1071, 0.0962, 0.4825], ["Y", 0.4657, 0.0172, 0.9384], ["O", 0.4151, 0.3694, 0.9769], ["Y", 0.9654, 0.9854, 0.9298], ["O", 0.7715, 0.0159, 0.9297], ["O", 0.6778, 0.4434, 0.5415], ["O", 0.661, 0.0632, 0.7353], ["O", 0.3089, 0.1829, 0.8672], ["O", 0.449, 0.4652, 0.5106], ["O", 0.5676, 0.867, 0.944], ["Y", 0.2192, 0.7835, 0.9306], ["O", 0.1166, 0.7399, 0.6887], ["O", 0.7522, 0.3156, 0.7743], ["O", 0.1475, 0.5723, 0.4831], ["O", 0.8819, 0.8548, 0.9728], ["O", 0.3961, 0.8722, 0.7557], ["O", 0.5885, 0.2504, 0.6678], ["O", 0.9093, 0.6186, 0.519], ["Y", 0.9435, 0.8073, 0.5406], ["O", 0.8971, 0.4019, 0.8817], ["O", 0.6758, 0.7984, 0.8776], ["O", 0.8575, 0.8846, 0.6081], ["O", 0.6713, 0.3641, 0.9295], ["Y", 0.0233, 0.2125, 0.5317], ["O", 0.7183, 0.5692, 0.7721], ["O", 0.0514, 0.9551, 0.6487], ["O", 0.6256, 0.0093, 0.6444], ["O", 0.957, 0.176, 0.9413], ["O", 0.131, 0.8081, 0.5195], ["Y", 0.6959, 0.1856, 0.9163], ["O", 0.0652, 0.1793, 0.6795], ["Y", 0.5155, 0.3873, 0.5635], ["O", 0.3667, 0.9139, 0.8907], ["O", 0.3378, 0.3985, 0.5794], ["O", 0.024, 0.4802, 0.6351], ["Y", 0.6019, 0.4138, 0.7844], ["O", 0.3146, 0.6448, 0.6313], ["O", 0.5478, 0.1188, 0.8936], ["Y", 0.566, 0.9379, 0.7764], ["Y", 0.4506, 0.8262, 0.5371], ["Y", 0.765, 0.9593, 0.8615], ["Hf", 0.9527, 0.0156, 0.6076], ["O", 0.4072, 0.8337, 0.6563], ["Y", 0.2166, 0.7281, 0.5789], ["Y", 0.7711, 0.7588, 0.931], ["O", 0.1397, 0.943, 0.9422], ["Y", 0.7961, 0.3213, 0.5571], ["Y", 0.8421, 0.4979, 0.6541], ["O", 0.8956, 0.6324, 0.7066], ["O", 0.2582, 0.4503, 0.8011], ["Y", 0.7766, 0.1392, 0.7876], ["O", 0.6451, 0.2032, 0.5708], ["O", 0.5129, 0.561, 0.8013], ["O", 0.3963, 0.4248, 0.8987], ["O", 0.9014, 0.8514, 0.8894], ["O", 0.2499, 0.6943, 0.7594], ["O", 0.4986, 0.3395, 0.8272], ["Y", 0.2732, 0.4867, 0.5234], ["O", 0.3013, 0.1118, 0.9452], ["O", 0.5982, 0.1249, 0.9742], ["O", 0.8563, 0.234, 0.5038], ["O", 0.4239, 0.2104, 0.542], ["O", 0.702, 0.8265, 0.7467], ["Y", 0.2796, 0.3031, 0.9192], ["O", 0.0114, 0.9727, 0.5539], ["O", 0.0943, 0.675, 0.9551], ["O", 0.331, 0.6904, 0.5243], ["O", 0.5433, 0.9687, 0.5727], ["Y", 0.0343, 0.2775, 0.7397], ["Hf", 0.2781, 0.2407, 0.5744], ["Y", 0.676, 0.6626, 0.8274], ["O", 0.351, 0.3674, 0.6724], ["Y", 0.9726, 0.7729, 0.656], ["O", 0.9729, 0.3704, 0.5597], ["O", 0.1276, 0.7954, 0.8748], ["O", 0.0389, 0.7301, 0.5948], ["Y", 0.2996, 0.0172, 0.755], ["O", 0.0653, 0.5736, 0.8612], ["O", 0.0166, 0.4608, 0.7673], ["O", 0.5368, 0.5021, 0.6171]]}, "definitions": "The barrier for holes is the channel's valence edge less the insulator's, and that for electrons is the insulator's conduction edge less the channel's. By our own rule, the glass's valence edge passes over one filled level for every 20 anions, which in oxides usually puts it 0.2 to 0.7 eV under the highest, and with nitrogen can put it further. Its conduction edge passes over up to as many empty levels that are spread over fewer than ten atoms.", "run_times": ["r²SCAN and HSE06 on the channel's crystal in our DFT code (8 atoms): 52 s on 16 vCPUs (AMD EPYC).", "melt, quench and vibrations of the glass with PET-MAD, 6 runs (102 atoms): 1,525 to 1,653 s each on 4 vCPUs (AMD EPYC).", "r²SCAN relaxation of the glass in our DFT code, 6 runs (102 atoms): 103 to 610 s each on 16 vCPUs (AMD EPYC, Intel Xeon).", "levels of the glass in our DFT code, once with HSE06 and twice with dielectric-dependent PBE0, 6 runs (102 atoms): 237 to 523 s each on 16 vCPUs (AMD EPYC).", "melt and quench of the insulator on the channel with PET-MAD, 10 runs (248 atoms): 1,187 to 2,760 s each on 16 vCPUs (AMD EPYC).", "r²SCAN relaxation of the stack in our DFT code, 10 runs (248 atoms): 306 to 734 s each on 16 vCPUs (AMD EPYC, Intel Xeon)."]}